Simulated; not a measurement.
{"formula": "LaScHfIr2", "space_group": "I-4m2", "property": "electric field gradients and quadrupole couplings", "method": {"name": "r²SCAN", "program": "dft", "known_error": "These runs use's own PAW data, which differ from the ground state's."}, "notes": ["The gradients are for atoms at rest. Vzz is the tensor's principal value of largest size. A coupling is the size of eQVzz/h, for the isotope's tabulated quadrupole moment Q (Stone, IAEA, INDC(NDS)-0833, 2021).", "Spin–orbit coupling is left out, which can move the gradients at and beside Hf and Ir. In our tests it moved some heavy elements' by next to nothing, and Bi's in Bi₂Se₃ by over half."], "caution": "Some of these results are doubtful; see the notes after them.", "values": {"sites": {"La": {"Vzz_1e21_V_per_m2": 4.99, "asymmetry": 0.0, "isotope": "139La", "quadrupole_coupling_size_MHz": 24.9, "highest_NQR_line_MHz": 5.33}, "Sc": {"Vzz_1e21_V_per_m2": 2.51, "asymmetry": 0.0, "isotope": "45Sc", "quadrupole_coupling_size_MHz": 13.4, "highest_NQR_line_MHz": 2.87}, "Hf": {"Vzz_1e21_V_per_m2": 11.4, "asymmetry": 0.0, "isotope": "177Hf", "quadrupole_coupling_size_MHz": 932, "highest_NQR_line_MHz": 200}, "Ir": {"Vzz_1e21_V_per_m2": -28.1, "asymmetry": 0.09, "Vzz_axis": "along c (towards a neighbouring Ir)", "isotope": "191Ir", "quadrupole_coupling_size_MHz": 555, "highest_NQR_line_MHz": 278}}}, "structure": {"cell": {"a": 4.393, "c": 11.513}, "sites": [["La", "2a", 0, 0, 0], ["Sc", "2c", 0, 0.5, 0.25], ["Hf", "2d", 0, 0.5, 0.75], ["Ir", "4e", 0, 0, 0.3847]], "relaxed_in": "r²SCAN", "starting_structure": "a calculated one from the Alexandria database"}, "ground_state": {"method": "r²SCAN", "program": "dft", "energy_above_hull_meV_per_atom": 46, "magnetic_order": "none"}, "notes_on_the_results": {"notes": ["By Löwdin's projections in the DFT code, Ir's d orbitals hold 8.09 electrons, and dxy + dx²−y² − (dxz + dyz)/2 − dz² is +0.07, with z along the axis of Vzz. These counts move charge from anions to cations, so they compare only between sites with like neighbours, and to about 0.03 electron. A positive imbalance makes Vzz more positive, but uneven p orbitals, which aren't counted, often outweigh it.", "The gradient at Ir is less sure than the known error says.", "At La, Sc and Hf, a coarser mesh of k-points may change the gradient by up to a quarter, or by 0.04 × 10²¹ V/m² where it is small."]}, "run_times": {"this_property": ["r²SCAN single point with electric field gradients (5 atoms, 4,000 k-points): 1.9 min on 4 vCPUs (Intel Xeon).", "r²SCAN single point with electric field gradients on a coarser k-mesh as a check (5 atoms, 1,600 k-points): 36 s on 4 vCPUs (Intel Xeon).", "r²SCAN single point (5 atoms, 864 k-points): 33 s on 4 vCPUs (AMD EPYC).", "Together these used 12 vCPU-minutes."]}}